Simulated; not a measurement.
{"formula": "NdFeO3", "space_group": "Pnma", "property": "relaxed structure and ground state", "method": {"name": "r²SCAN+U (U = 2.5 eV on Fe)", "program": "our DFT code", "in_general": "The crystal is relaxed with density functional theory in our DFT code, a plane-wave PAW code, using r²SCAN+U, with spin. That is r²SCAN, a meta-GGA functional, with Dudarev's U of 1.4 eV on Ti, 1 eV on V, 1 eV on Cr, 1.7 eV on Mn, 2.5 eV on Fe, 2.3 eV on Co, 2.4 eV on Ni, 2.7 eV on Mo and 3 eV on W. DFT starts from a learned potential's guess (PET-MAD or PET-OMat) where that lies near the starting structure, and from the starting structure too where the guess goes far. A few collinear magnetic orders are tried wherever a moment survives, and the relaxation keeps the starting symmetry unless such an order, or an order of the orbitals, lowers it. All this is at 0 K, for perfectly ordered crystals, without zero-point energy, spin–orbit coupling or long-range dispersion forces. Each U acts on the metal's d orbitals, made orthogonal to its neighbours' orbitals. Shinagawa et al. fitted the values to oxides' enthalpies and cathodes' voltages (2026, arXiv:2611.35542), and we refitted V's and Fe's to measured enthalpies, since theirs act on other orbitals and are too strong on these. With a U the d electrons can settle in several states. So where a magnetic ion's electrons have a choice of orbitals, or a magnet has little or no gap, our DFT code searches for the lowest state within the cell. Where its orbitals have less symmetry than the crystal, the atoms are free to follow. Bonding puts some charge into orbitals that are formally empty, most often under 0.4 of an electron for each orbital and spin, but up to about 0.75 in those that point at the anions around trivalent or tetravalent Mn or Ni. So a d shell's printed occupations add up to more than its ion's count, by about 0.3 for a divalent ion in an oxide, 1 for a trivalent one, 2 for a tetravalent one, and 2 to 4.5 where it is formally empty.", "caveats": ["Holding 4f in the core leaves false steps in formation energy. Beyond La's own error against measurement, our sesquioxides in plain r²SCAN are bound too weakly by 0.4 eV for each Pr, 0.25 for Nd and 0.1 for Sm, and too strongly by up to 0.1 for Tb to Er and 0.2 for Tm.", "The steps are smaller in alloys. The energy above competing phases mostly cancels these steps. A frozen 4f shell overstates the lanthanides' contraction. In our r²SCAN tests against measured cells, insulators' volumes were typically 2% too large with Pr or Nd and 1 to 2% too small with Dy to Tm, against 0.5% too large with Y, La or Lu.", "The reference energies of O₂, F₂, Cl₂ and each metal with a U, and most values of U, were fitted to measured formation enthalpies, which may have included this crystal's.", "Iron's U was chosen here to suit measured enthalpies, one measured voltage and the measured band gap of Fe₂O₃.", "Our PAW files hold the 4f electrons of Nd in the core, as those of a trivalent ion, so its 4f moments and levels are left out unless a method treats that shell by name."]}, "notes": ["Nd is calculated as trivalent, with its 4f electrons held in the core, so their moment and levels are left out. Its PAW file is pslibrary's, regenerated by Quantum ESPRESSO 7.5's atomic code with an added f projector that was set by agreement with VASP.", "Holding 4f in the core leaves false steps in formation energy. Beyond La's own error against measurement, our sesquioxides in plain r²SCAN are bound too weakly by 0.4 eV for each Pr, 0.25 for Nd and 0.1 for Sm, and too strongly by up to 0.1 for Tb to Er and 0.2 for Tm. Gd's and Lu's, with 4f in the valence, are 0.15 and 0.2 too weak on that scale. The steps are smaller in alloys. The energy above competing phases mostly cancels these steps. A frozen 4f shell overstates the lanthanides' contraction. In our r²SCAN tests against measured cells, insulators' volumes were typically 2% too large with Pr or Nd and 1 to 2% too small with Dy to Tm, against 0.5% too large with Y, La or Lu."], "structure": {"cell": {"a": 5.62, "b": 7.786, "c": 5.458}, "sites": [["Nd", "4c", 0.0526, 0.25, 0.4872], ["Fe", "4a", 0, 0, 0], ["O", "4c", 0.4758, 0.25, 0.5879], ["O", "8d", 0.2065, 0.5468, 0.7064]], "relaxed_in": "r²SCAN+U (U = 2.5 eV on Fe)", "starting_structure": "a measured one from the Crystallography Open Database", "before_relaxation": {"space_group": "Pnma", "cell": {"a": 5.589, "b": 7.762, "c": 5.449}, "sites": [["Nd", "4c", 0.0491, 0.25, 0.4891], ["Fe", "4a", 0, 0, 0], ["O", "4c", 0.476, 0.25, 0.5866], ["O", "8d", 0.2051, 0.5459, 0.7045]]}}, "values": {"volume_Å3_per_atom": 11.94, "density_g_per_cm3": 6.9, "formation_energy_eV_per_atom": -2.805, "band_gap_eV": 2.69, "least_direct_gap_eV": 2.69, "magnetic_order_without_4f_moments": "antiferromagnetic", "net_spin_moment_without_4f_moments_μB_per_formula_unit": 0.0, "largest_atomic_spin_moment_without_4f_moments_μB": 3.93}, "measured": ["Measured at 293 K: a = 5.589 Å, b = 7.762 Å and c = 5.449 Å (Streltsov and Ishizawa, Acta Crystallographica B, 1999; COD 2003124). The relaxed volume is 1.0% larger. In the measured cell, the relaxed fractional coordinates put every atom within 0.03 Å of its measured place."], "notes_on_the_results": {"notes": ["Relaxed NdFeO₃: space group Pnma, 20 atoms in the primitive cell, 11.94 Å³ per atom, 6.90 g/cm³", "Neighbours: Nd has 8 O at 2.36 to 2.74 Å [1 more O at 3.17 Å]. Fe has 6 O (4 at 2.01 and 2 at 2.03 Å) [FeO₆ octahedron]. O1 has 2 Fe at 2.01 Å (151° apart) and 2 Nd at 2.36 and 2.44 Å. O2 has 2 Fe at 2.01 and 2.03 Å (151° apart) and 3 Nd (1 at 2.40, 1 at 2.59 and 1 at 2.74 Å). The shortest Nd–Fe distance is 3.18 Å, Nd–Nd 3.82 Å and Fe–Fe 3.89 Å.", "Formation energy: −2.805 eV per atom, from double hcp Nd (space group P6_3/mmc), Fe's fitted energy and O₂'s fitted energy.", "Magnetism: antiferromagnetic, with no net moment. Spins are opposed in all of the Fe–Fe pairs at 3.89 Å and in all at 3.92 Å. The spins form alternating (110) layers, 2.3 Å apart. The pairs that O bridges at over 140° are Fe–O–Fe at 3.89 Å (151°) and 3.92 Å (151°), all opposed. The moments within atomic spheres, whose radii are about 0.4 of each atom's shortest bond and so grow with it, are Fe ±3.93 μB. Nd's 4f moment is left out, since its 4f electrons are held in the core.", "This is the lowest state found from 18 collinear starts. On the structure relaxed from parallel spins, rougher runs with fewer k-points give the states these energies in meV per Fe, by the share of Fe–Fe pairs that are opposed: this order (all at 3.90 Å, all at 3.93 Å and none at 5.47 Å), −221; half at 3.90 Å, all at 3.93 Å and none at 5.47 Å, −189; none at 3.90 Å, all at 3.93 Å and none at 5.47 Å, −155; all at 3.90 Å, half at 3.93 Å and none at 5.47 Å, −155; parallel, 0. With each relaxed and with the full k-points, this state lies 228 meV per Fe below parallel spins. The list leaves out further states, from −154 up.", "Occupations of the d shells' natural orbitals, out of 1 for each spin, with U = 2.5 eV on Fe: Fe, majority 1.00 × 3, 0.99 × 2 and minority 0.28, 0.27, 0.10, 0.09 × 2.", "Band gap (r²SCAN+U): 2.69 eV, direct, at the zone-boundary point k = (0, 0.5, 0.5). Here k is in the reciprocal axes of the conventional cell."]}, "run_times": {"this_calculation": ["The learned potential PET-OMat, first guess at the structure, which DFT may not use (20 atoms): 13 s on 4 vCPUs (AMD EPYC).", "Our DFT code, r²SCAN+U single point, 24 runs: from 5 s (20 atoms, 24 k-points, light settings) to 1.7 min (20 atoms, 180 k-points, spin-polarised) on 4 vCPUs, summing to 11 min.", "Our DFT code, r²SCAN+U relaxation, 2 runs (20 atoms, 36 k-points, spin-polarised): 21 s (5 steps) and 23 s (6 steps) on 4 vCPUs (AMD EPYC 9R45).", "Our DFT code, r²SCAN+U single point with band energies, 2 runs (20 atoms, 180 k-points, spin-polarised): 61 s (bands at 22 k-points) and 63 s (bands at 92 k-points) on 4 vCPUs.", "Together these used 56 vCPU-minutes."]}}